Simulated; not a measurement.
{"formula": "C3H7NO2", "space_group": "Pna2_1", "property": "band gap", "method": {"name": "HSE06, without phonons or spin–orbit coupling, but for the values that name the coupling", "program": "dft", "known_error": "In our tests on crystals of molecules or rare-gas atoms, HSE06's gap was 2 to 4.6 eV narrower than our G₀W₀'s and 3.8 narrower than one measured band gap, though 0.3 above one edge of absorption."}, "notes": ["HSE06's band edges were sought on its k-mesh, at points where the ground state's bands lie at or near their edges, and where its own levels pointed to a narrower gap. So a place that symmetry doesn't fix is usually taken from those bands, and is only rough.", "Coordinates of k are in the reciprocal axes of the conventional cell."], "values": {"band_gap_eV": 6.93, "gap_type": "indirect, but nearly direct", "valence_top_at": "Γ", "conduction_bottom_at": "near k = (0.5, 0.5, 0.42)", "least_direct_gap_eV": 6.95, "least_direct_gap_at": "Γ", "band_gap_with_spin_orbit_eV": 6.93}, "structure": {"cell": {"a": 11.773, "b": 5.852, "c": 5.81}, "sites": [["C", "4a", 0.0902, -0.0022, 0], ["C", "4a", 0.1442, 0.3031, 0.2864], ["C", "4a", 0.1637, 0.2071, 0.0443], ["H", "4a", 0.0003, 0.0434, 0.0039], ["H", "4a", 0.0566, 0.4434, 0.8813], ["H", "4a", 0.106, 0.8661, 0.1286], ["H", "4a", 0.1095, 0.9271, 0.8305], ["H", "4a", 0.1516, 0.3166, 0.7042], ["H", "4a", 0.1963, 0.5188, 0.8928], ["H", "4a", 0.2535, 0.1631, 0.0249], ["O", "4a", 0.0896, 0.4843, 0.3084], ["O", "4a", 0.1856, 0.1856, 0.4494], ["N", "4a", 0.1391, 0.3848, 0.8693]], "relaxed_in": "r²SCAN+rVV10", "starting_structure": "a measured one from the Crystallography Open Database"}, "ground_state": {"method": "r²SCAN+rVV10", "program": "dft", "energy_above_hull_meV_per_atom": 75, "band_gap_eV": 5.56, "magnetic_order": "none"}, "notes_on_the_results": {"notes": ["Spin–orbit coupling doesn't change the gap in r²SCAN on this structure, and so is taken not to change HSE06's.", "The remaining notes are on the crystal's structure and ground state.", "Its volume ends 5% smaller than in the measured structure from which it began. The calculation leaves out thermal and zero-point expansion."]}, "run_times": {"this_property": ["HSE06 single point with band energies (52 atoms, 18 k-points, bands at 8 k-points): 34 s on 16 vCPUs (Intel Xeon).", "r²SCAN single point (52 atoms, 24 k-points): 31 s on 4 vCPUs (Intel Xeon).", "r²SCAN single point (52 atoms, 100 k-points): 17 s on 16 vCPUs (Intel Xeon).", "r²SCAN single point with band energies, 3 runs (52 atoms, 24 k-points): from 16 s (bands at 8 k-points) to 21 s (bands at 21 k-points) on 16 vCPUs (Intel Xeon), summing to 58 s.", "r²SCAN+SOC single point with band energies (52 atoms, 24 k-points, with a search for the band edges over many further k-points): 3.0 min on 16 vCPUs (Intel Xeon).", "Together these used 80 vCPU-minutes.", "Of these, the runs added for a study of the band edges with spin–orbit coupling (methods run: r²SCAN, r²SCAN+SOC) used 71 vCPU-minutes.", "A calculation may also rest on runs that weren't added for it."]}}